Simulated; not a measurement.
{"film": "Mo", "face": "Mo(110)", "precursor": "Mo(CO)6", "co_reactants": ["O2"], "about": "A calculated cycle of thermal atomic layer deposition (ALD), in growth on one face of the film itself, so it says nothing of nucleation on another material. Its values are calculated, and use a measurement only where they say so. The precursor and the process may never have been tried, and volatility wasn't calculated. * marks an adsorbed species, (g) a gas and (s) a solid. Formulas show which atoms are joined, and no multiple bonds.", "caveat": "In rev-vdW-DF2's tests of this slab with Cl, CO and an adatom, a finer k-mesh than the energies' moved an energy of adsorption by up to 0.03 eV (1.5%), a wider cell (where the site was the same) by 0.02 eV (0.8%), and more held layers by 0.02 eV (0.9%), where the percentages are of those energies' mean size.", "series": ["Thermal ALD on Mo(110) with O2, in which the metal's precursor changes", "Thermal ALD on Mo(110) from Mo(CO)6, in which the co-reactant changes", "Thermal ALD from Mo(CO)6 and O2, in which the film or its face changes"], "conditions": "Mo(CO)6 at 10 Pa for 2 s, then O2 at 100 Pa for 10 s, each followed by 5 s in vacuum.", "method": {"slab": "The slab was cut from the crystal at rev-vdW-DF2's lattice (a = 3.149 Å), and is 6.7 Å thick, with its lowest 50% of atoms held.", "dft": "Plane-wave PAW DFT in our DFT code. Each adsorbed fragment and each step was calculated alone on a slab about 11 to 14 Å wide. Learned potentials proposed poses and paths, and rev-vdW-DF2 gave the structures and the adsorbates' harmonic vibrations. r²SCAN+rVV10, optB88-vdW and RPBE are single points on those. optB88-vdW is close kin to rev-vdW-DF2, so their agreement shows little. RPBE has no dispersion, and can leave a molecule unbound on those structures, which acts as a false barrier to its landing, so its kinetics means little for bulky precursors.", "network": "The steps were listed by rule: the loss of each ligand, the scissions of small fragments, chosen transfers of H and of ligands, and the ways to volatile products. A step outside that list may be faster. A metal complex or silane that any of our cycles doses is taken only in the pose in which it lands, even where a step makes it on the face. Some have a form that is lower by 0.2 to about 2 eV, so such a step can be far too slow. No step here joins C* to C2*, which can matter. ", "rates": "Harmonic transition-state theory, on the adsorbates' own modes less a saddle's lowest, with those under 50 cm⁻¹ raised to that, and ideal gases with their full entropy. There's no tunnelling, and equivalent paths count once. Diffusion and a molecule's landing in its adsorbed state are assumed to have no barrier. An atom joins or leaves a solid, with no barrier, as a bare adatom. On a flat face a lone one usually lies well above the solid, so the last ligand may leave more easily at a real step or island. A metal atom can also do so with one of the face's O, as at a kink, and in a further run with one halogen. Either can give etching, which may or may not be real. Where DFT's layers of a compound film's own elements, or of Al or Zn, gather into islands, atoms also pass straight between those and the solids, which can speed etching as well as growth, though a step's values are a lone adatom's. Other atoms first have to leave theirs.", "simulation": "Our own mean-field rate equations, with 15 sites a nm² and nothing fitted to measurements, ran from the clean face for up to 100 cycles. Residues can go on building up for thousands, so even a growth that isn't marked as still changing may later fall, or stop. By-products never return, one with a metal, Si or B but no C or H leaves no faster than its vapour pressure in that functional allows (where it isn't also a reactant, and the calculated solids and 100 Pa of O2 can make it up; RPBE's is often many powers of ten above the others', and can give false etching), and the face keeps its structure. In a cycle, residues stay on top and block the face, and a solid that their chemical potentials favour is only noted. The precursor was also run by itself, on the steps that all its cycles on this face share, and once more with its metal's carbides, nitrides, oxides and phosphides free to grow and one atomic layer of the film within reach. Any carbon of its own can also become graphite, with no barrier, in a third such run, and in no other. In those three its own O, and its N except on a nitride, are crowded as its other fragments are. No other solid has a surface of its own, so the model can miss the growth of an oxide that ends a real window. The cycles ended sooner only where they repeated exactly, or were very slow to integrate. Any others are marked as still changing if their deposit varied by over 5% plus 0.005 atoms a nm² in the last 30, unless they swing. A swing's mean can depend on the time steps. Bare foreign adatoms that are under 1e-20 a site name no solid, unless the face also holds islands of them, or bare carbon chains.", "crowding": "A fragment's binding weakens as in DFT's layers of it, or of one with the same two or more atoms other than H, and steeply beyond the densest, which a small cell can make too sharp for a large ligand. Any other, and NH3, is raised by the layer's spreading pressure times its van der Waals footprint, and if it's volatile by at most its binding. Any attraction in DFT's layers is left out, unless single atoms gather into islands. A gas with a calculated vapour pressure counts as volatile above 1e-4 Pa, a sharp switch that can itself start or stop the growth. Only this cycle's own layers lend their curves, so another cycle on this face may crowd the same fragment differently. A molecule that may lie on top of the layer takes almost no room, so one that evaporates slowly can pile up past a layer. A metal complex's saddle is raised as its reactants are, and any other by the mean of its two sides. There are no hydrogen bonds between unlike species, so NH3 and H2O are hindered too much. In 5678 of our rev-vdW-DF2 calculations of a fragment or a saddle in a layer of another, made after this rule was chosen, the mean rise was 0.52 eV, and 0.80 eV by this rule, whose mean error was 0.50 eV (77% of the rises' mean size). 40% of those layers were of O, CO, Cl or F, and 75% on pure metals. A full layer can jam, since a step's products need their whole size in it, which can give a false lack of growth. Growth can be very sensitive to those sizes: making one residue 7% smaller cut one cycle's a hundredfold, and giving fragments that differ only in H their own sizes, in place of one, moved some onsets by over 200 K, in several functionals alike. The model also assumes that H crowds only H, that bare metal atoms crowd only each other, that a co-reactant's own O, N, halogen, Si, B, Al or Zn species crowd only each other (but for O beside a halide or oxide precursor), and that all the rest crowd each other. In DFT's layers those groups do crowd each other. The assumption stands in for a real layer's defects and for reactions on top of it, so the groups' amounts can add up to more than a real face holds. One further run has a single group."}, "checks_against_measurements": ["This model missed our pass mark against published processes (70% of each outcome right, and temperatures within 50 K, better than guessing their median and 75% in order). So did an earlier version, whose cases guided its changes. It ran at its own doses, on flat faces, and is fitted to no case, but wasn't built blind to any. Growth counted, self-limited or not, at any temperature that the paper tried, unless one foreign solid stayed favoured. The figures are rev-vdW-DF2's. Its new cases are too few for a pass. Of 6 processes that grew the metal, it grew it in 3, but all of those are just old cases with one more dose. In 6 that grew an oxide or a nitride, it grew no metal, but nothing else either. For 7 precursors, its temperatures of decomposition were a mean 219 K from the published ones (42% of the absolute temperature; +162 K with its sign), or 120 K (23%; +40 K) if their carbon can become graphite, against 85 K for guessing their median. Many of the published ones are only upper bounds, and one is disputed. On the old cases, which are no test of the changes, it grew the metal in 19 of the 24 that did (RPBE in 4, and rev-vdW-DF2 in 2 if every adsorbate crowds every other), and wrongly in 3 of the 11 that didn't. It was off by 78 K (16%; +58 K) in 18 lowest reported temperatures of growth, against 47 K for guessing, and by 267 K (50%; +255 K) in 8 of decomposition, or 126 K (24%; +37 K) with graphite, against 86 K. Temperatures outside 50 to 650 °C count as those ends, and without graphite 9 of the 15 precursors didn't decompose below 650 °C. Most of the processes that grew the metal burn the ligands of Ru, Rh or Ir, and none confirms the model's growth from a chloride, or of a silicide or an aluminide.", "The model also missed our pass mark on published processes for Co, Cu, Ni, Pt, W and four nitrides, with no silicide or aluminide among them. They were listed beforehand, but the model was then changed after runs on closely related cycles, and a few weren't calculated. In rev-vdW-DF2 it grew the metal in 13 of 15 that did (7 if every adsorbate crowds every other, and 4 in RPBE), though two of those were only a Cu precursor's own decomposition. The count stayed at 13 until more of nitrogen's steps were added, which made it 14, but that came after these results had been seen, so the gain is no test. It grew the metal in just 2 of 12 more that had been set aside as poorer tests. It grew a conducting nitride in 2 of 10 that did, and only from 450 °C. Of 28 that gave an oxide, another nitride or nothing, it wrongly grew the conductor in 11 (4 with that crowding), and nothing in 14. With O₂ or O₃ as the only co-reactant, all 12 processes of Co, Cu, Ni and W really gave oxides, but it gave the metal in 7. It was off by a mean 122 K (23% of the absolute temperature; +89 K with its sign) in 11 lowest reported temperatures of growth, most of all on the nitrides, against 79 K for guessing their median. In 11 temperatures of decomposition, many only bounds and none on Cu or Ni, it was off by 264 K (51%; +264 K), or 135 K (26%; +84 K) with graphite, against 66 K. Those figures count as 650 °C the 2 that didn't grow below that, and the 7 that didn't decompose (1 with graphite).", "Against the tabulated enthalpies of 26 whole reactions of 12 precursors (halides, carbonyls and RuO₄), for each molecule of precursor, the mean absolute error was 1.57 eV (47% of the mean size) in rev-vdW-DF2, 1.59 (47%) in r²SCAN+rVV10, 1.94 (57%) in optB88-vdW and 1.76 (52%) in RPBE. Every one was too far uphill in every method, so the methods' spread doesn't show this error. VASP repeated three of them in all but RPBE, and was a further 0.05 to 0.36 eV uphill (2% to 13% of the error). In rev-vdW-DF2, 93 differences between them of over 0.3 eV (5.1 on average) were 15% off, and 95% had the right sign. So rev-vdW-DF2 missed our pass mark (0.5 eV and 15%). For 3 that burn two precursors' ligands, the mean absolute error was 5.53 eV (8.9% of the mean size) in rev-vdW-DF2, 4.46 (7.1%) in r²SCAN+rVV10, 5.67 (9.1%) in optB88-vdW and 4.88 (7.8%) in RPBE. So rev-vdW-DF2 missed our pass mark (the same).", "Against 15 barriers of small molecules on Ru, Rh, Ir and NiAl, derived from measurements (three are those of functionals that match molecular beams, one of them RPBE), the mean absolute error was 0.41 eV (46% of the mean size) in rev-vdW-DF2, 0.50 (55%) in r²SCAN+rVV10, 0.35 (39%) in optB88-vdW and 0.16 (18%) in RPBE. On average rev-vdW-DF2 put the 7 from the gas 0.56 eV (77%) too low, the 5 splittings on the surface 0.29 eV (31%) too low and the 3 recombinations 0.28 eV (22%) too high. In rev-vdW-DF2, 29 differences between them of over 0.2 eV (0.87 on average) were 58% off, and 86% had the right sign. So rev-vdW-DF2 missed our pass mark (0.2 eV and 25%, with differences under 50% off and 85% right in sign). RPBE met it. Trends between faces are barely tested. No measured case had a halogen, a precursor or a large ligand, or was on Mo or a silicide.", "Against 9 binding energies of H, O and small molecules on Ru, Rh and Ir, derived from measurements, the mean absolute error was 0.33 eV (29% of the mean size) in rev-vdW-DF2, 0.49 (43%) in r²SCAN+rVV10, 0.33 (29%) in optB88-vdW and 0.29 (25%) in RPBE. In rev-vdW-DF2, all of them were too strong. RPBE's error is mostly that of NH₃ and two alkanes, which it binds too weakly or not at all. In rev-vdW-DF2, 7 differences between them of over 0.2 eV (0.61 on average) were 25% off, and 100% had the right sign. So rev-vdW-DF2 missed our pass mark (0.2 eV and 25%, with differences under 50% off and 85% right in sign). Trends between faces are barely tested. No measured case had a halogen, a precursor or a large ligand, or was on Mo or a compound."], "this_network": {"fragments": 17, "steps": {"with a saddle": 16}, "layers": 4}, "how_steps_are_given": "Each functional's list is the reaction energy and the barrier (electronic, in eV), and log10 of the rate constant per second at 200, 300 and 400 °C. All are for the bare face, and count from reactants that lie apart, so crowding changes them. A rate is the constant times each reactant's coverage, and a landing's is for one site at its dose's pressure. The bonds and the prefactor are rev-vdW-DF2's, and the prefactor goes with the electronic barrier at 300 °C. The lists of fastest steps rank only scissions, chosen transfers and desorption, and not additions or most other reverse steps, which may be faster.", "cycle": {"simulation": "rev-vdW-DF2's at 100 °C", "outcome": "self-limited growth, with solid MoO2 favoured", "its last cycle's balance for each Mo atom, to two figures, without traces but with side reactions, which an endless supply of gas can make huge": "Mo(CO)6(g) + 2.4 O2(g) → Mo(s) + 4.8 CO2(g) + 1.2 CO(g)", "route": "One closed route along that cycle's net flows, for one unit of Mo. Others run beside it, so its net reaction needn't be the balance.", "net": {"reaction": "Mo(CO)6(g) + 3 O2(g) → Mo(s) + 6 CO2(g)", "electronic energy, and free energy at 200, 300 and 400 °C with each gas at 1 bar, in eV": {"rev-vdW-DF2": [-14.09, -14.76, -14.92, -15.09], "r²SCAN+rVV10": [-14.12, -14.79, -14.96, -15.12], "optB88-vdW": [-13.81, -14.48, -14.65, -14.81], "RPBE": [-13.82, -14.49, -14.65, -14.82]}, "agreement": "The functionals agree on the sign at 300 °C, where they differ by up to 0.31 eV, or 2% of its mean size.", "by_other_methods": {"about": "Enthalpy at 298 K, partly from measurement. The gases and the solid's free atoms are in each method, in Gaussians, with rev-vdW-DF2's vibrations. The atoms condense by their elements' measured enthalpies of sublimation (CRC Handbook, 2000), and a compound forms from its elements in rev-vdW-DF2. It has no spin–orbit coupling, whose lowering of a heavy atom would put deposition further downhill. No rate or simulation uses it. Against the tabulated enthalpies of 12 reductions of gaseous halides and oxides by H₂, the mean absolute error was 0.46 eV (20% of the mean size) in ωB97M-V, 0.55 (23%) in ωB97M(2) and 0.35 (15%) in CCSD(T). So ωB97M-V missed our pass mark (0.5 eV and 15%). On the 26 reactions by which the slabs' methods were checked, the mean absolute error was 0.72 eV (21% of the mean size) in ωB97M-V, 0.85 (25%) in ωB97M(2) and 0.32 (9.4%) in CCSD(T). On the 3 that burn ligands, the mean absolute error was 1.68 eV (2.7% of the mean size) in ωB97M-V, 1.68 (2.7%) in ωB97M(2) and 0.32 (2.1%) in CCSD(T) (on the 1 that gave a value). No scored case had Rh or Ir.", "enthalpy_at_25_°C_eV": {"CCSD(T)": -14.7, "ωB97M-V": -15.16, "ωB97M(2)": -14.39}}}, "doses": [{"dose": "Mo(CO)6", "sum": "Mo(CO)6(g) + 2 O* → Mo(CO)4* + 2 CO2(g)", "steps": [{"step": "Mo(CO)6(g) → Mo(CO)6*", "rev-vdW-DF2": [-4.69, 0.0, 3.7, 3.7, 3.6], "r²SCAN+rVV10": [-5.26, 0.0, 3.7, 3.7, 3.6], "optB88-vdW": [-4.4, 0.0, 3.7, 3.7, 3.6], "RPBE": [-2.05, 0.0, 3.7, 3.7, 3.6]}, {"step": "Mo(CO)6* → Mo(CO)5* + CO*", "rev-vdW-DF2": [-1.43, 0.08, 11.8, 12.0, 12.1], "r²SCAN+rVV10": [-1.57, 0.11, 11.6, 11.8, 11.9], "optB88-vdW": [-1.34, 0.03, 12.4, 12.5, 12.5], "RPBE": [-1.26, 0.0, 13.0, 13.1, 13.1], "bonds_at_the_saddle": "Mo–C 2.73 Å", "log10_prefactor": 12.7}, {"step": "Mo(CO)5* → Mo(CO)4* + CO*", "rev-vdW-DF2": [-0.79, 0.39, 8.1, 8.9, 9.4], "r²SCAN+rVV10": [-1.03, 0.36, 8.5, 9.2, 9.7], "optB88-vdW": [-0.76, 0.36, 8.4, 9.1, 9.6], "RPBE": [-0.68, 0.33, 8.8, 9.5, 9.9], "bonds_at_the_saddle": "Mo–C 3.11 Å", "log10_prefactor": 12.3}, {"step": "CO* + O* → CO2*", "times": "2", "rev-vdW-DF2": [1.47, 1.74, -5.9, -2.7, -0.4], "r²SCAN+rVV10": [1.56, 1.86, -7.2, -3.8, -1.3], "optB88-vdW": [1.51, 1.76, -6.1, -2.8, -0.5], "RPBE": [1.58, 1.77, -6.2, -2.9, -0.6], "bonds_at_the_saddle": "C–O 1.66 Å", "log10_prefactor": 12.6}, {"step": "CO2* → CO2(g)", "times": "2", "rev-vdW-DF2": [1.55, 1.55, 0.1, 3.0, 5.0], "r²SCAN+rVV10": [1.77, 1.77, -2.2, 1.0, 3.3], "optB88-vdW": [1.54, 1.54, 0.2, 3.1, 5.1], "RPBE": [0.58, 0.58, 10.5, 11.6, 12.3], "log10_prefactor": 16.7}]}, {"dose": "O2", "sum": "Mo(CO)4* + 3 O2(g) → Mo(s) + 4 CO2(g) + 2 O*", "steps": [{"step": "Mo(CO)4* → Mo(CO)3* + CO*", "rev-vdW-DF2": [0.22, 0.37, 8.9, 9.6, 10.1], "r²SCAN+rVV10": [0.22, 0.4, 8.6, 9.3, 9.9], "optB88-vdW": [0.22, 0.32, 9.4, 10.0, 10.5], "RPBE": [0.12, 0.19, 10.8, 11.2, 11.4], "bonds_at_the_saddle": "Mo–C 3.47 Å", "log10_prefactor": 12.9}, {"step": "Mo(CO)3* → Mo(CO)2* + CO*", "rev-vdW-DF2": [0.35, 0.42, 8.8, 9.6, 10.2], "r²SCAN+rVV10": [0.37, 0.45, 8.4, 9.3, 9.9], "optB88-vdW": [0.32, 0.38, 9.2, 9.9, 10.4], "RPBE": [0.21, 0.29, 10.2, 10.7, 11.1], "bonds_at_the_saddle": "Mo–C 2.82 Å", "log10_prefactor": 13.3}, {"step": "Mo(CO)2* → Mo(CO)* + CO*", "rev-vdW-DF2": [0.5, 0.5, 8.6, 9.3, 9.9], "r²SCAN+rVV10": [0.55, 0.55, 8.2, 9.3, 9.9], "optB88-vdW": [0.44, 0.44, 9.0, 9.7, 10.2], "RPBE": [0.39, 0.39, 8.8, 9.6, 10.1], "bonds_at_the_saddle": "Mo–C 3.05 Å", "log10_prefactor": 13.7}, {"step": "Mo(CO)* → Mo* + CO*", "rev-vdW-DF2": [0.2, 0.2, 11.1, 11.5, 11.8], "r²SCAN+rVV10": [0.17, 0.2, 10.9, 11.4, 11.7], "optB88-vdW": [0.16, 0.16, 11.9, 12.1, 12.3], "RPBE": [0.12, 0.12, 12.6, 12.9, 13.1], "bonds_at_the_saddle": "Mo–C 2.77 Å", "log10_prefactor": 13.3}, {"step": "O2(g) → O2*", "times": "3", "rev-vdW-DF2": [-1.65, 0.0, 5.2, 5.1, 5.1], "r²SCAN+rVV10": [-1.42, 0.0, 5.2, 5.1, 5.1], "optB88-vdW": [-1.7, 0.0, 5.2, 5.1, 5.1], "RPBE": [-1.24, 0.0, 5.2, 5.1, 5.1]}, {"step": "O2* → 2 O*, with no saddle by assumption", "times": "3", "note": "Many starts of O2* fell apart as they relaxed on the learned potential PET-MAD, so the simulation lets it split and rejoin with no saddle, beside any path that has one. DFT didn't test that.", "reaction_energy_eV": {"rev-vdW-DF2": -6.85, "r²SCAN+rVV10": -7.38, "optB88-vdW": -6.89, "RPBE": -6.29}}, {"step": "CO* + O* → CO2*", "times": "4", "values": "as above"}, {"step": "CO2* → CO2(g)", "times": "4", "values": "as above"}, {"step": "Mo* → Mo(s)", "reaction_energy_eV": {"rev-vdW-DF2": -1.12, "r²SCAN+rVV10": -1.18, "optB88-vdW": -1.03, "RPBE": -0.99}}]}]}, "competing_reactions": {"fastest_steps_of_each_reactant_and_ligand": {"Mo(CO)6*": [{"step": "Mo(CO)6* → Mo(CO)5* + CO*", "values": "as above"}, {"step": "Mo(CO)6* + O* → Mo(CO)5* + CO2*", "rev-vdW-DF2": [0.05, 1.72, -4.8, -1.6, 0.7], "r²SCAN+rVV10": [-0.01, 1.87, -6.4, -2.9, -0.4], "optB88-vdW": [0.17, 1.68, -4.4, -1.2, 1.0], "RPBE": [0.32, 1.51, -2.5, 0.3, 2.3], "bonds_at_the_saddle": "Mo–C 3.30 Å, C–O 1.74 Å", "log10_prefactor": 13.5}, {"step": "Mo(CO)6* → Mo(CO)6(g)", "rev-vdW-DF2": [4.69, 4.69, -30.9, -22.1, -16.0], "r²SCAN+rVV10": [5.26, 5.26, -37.0, -27.2, -20.3], "optB88-vdW": [4.4, 4.4, -27.9, -19.6, -13.8], "RPBE": [2.05, 2.05, -2.9, 1.0, 3.8], "log10_prefactor": 19.1}], "O2*": [{"step": "O2* → 2 O*", "rev-vdW-DF2": [-6.85, 0.08, 11.6, 11.7, 11.8], "r²SCAN+rVV10": [-7.38, 0.05, 11.9, 12.0, 12.1], "optB88-vdW": [-6.89, 0.08, 11.6, 11.8, 11.9], "RPBE": [-6.29, 0.14, 11.0, 11.2, 11.4], "bonds_at_the_saddle": "O–O 1.30 Å", "log10_prefactor": 12.4}, {"step": "O2* → O2(g)", "rev-vdW-DF2": [1.65, 1.65, -1.2, 1.7, 3.7], "r²SCAN+rVV10": [1.42, 1.42, 1.2, 3.7, 5.4], "optB88-vdW": [1.7, 1.7, -1.8, 1.2, 3.3], "RPBE": [1.24, 1.24, 3.1, 5.3, 6.8], "log10_prefactor": 16.2}], "CO*": [{"step": "CO* → C* + O*", "rev-vdW-DF2": [-1.73, 0.83, 3.9, 5.4, 6.4], "r²SCAN+rVV10": [-1.88, 0.9, 3.1, 4.7, 5.8], "optB88-vdW": [-1.71, 0.82, 4.0, 5.4, 6.4], "RPBE": [-1.4, 1.03, 1.8, 3.6, 4.9], "bonds_at_the_saddle": "C–O 1.88 Å", "log10_prefactor": 12.7}, {"step": "CO* → CO(g)", "rev-vdW-DF2": [1.97, 1.97, -4.7, -1.1, 1.4], "r²SCAN+rVV10": [2.17, 2.17, -6.7, -2.8, -0.1], "optB88-vdW": [1.91, 1.91, -4.0, -0.5, 1.8], "RPBE": [1.45, 1.45, 0.9, 3.5, 5.3], "log10_prefactor": 16.2}]}, "the_precursor_alone": {"about": "One dose and purge of the precursor on the clean face at 400 °C, in rev-vdW-DF2's simulation.", "gases_given_off_less_taken_up_per_nm2": {"CO(g)": 100000, "Mo(CO)6(g)": -17000, "CO2(g)": 0.017}, "left_on_each_nm2": {"O*": 7.1, "C2*": 3.3, "C*": 0.6}, "one_of_its_routes": "Mo(CO)6(g) → Mo(s) + 6 CO(g)", "steps": [{"step": "Mo(CO)6(g) → Mo(CO)6*", "values": "as above"}, {"step": "Mo(CO)6* → Mo(CO)5* + CO*", "values": "as above"}, {"step": "Mo(CO)5* → Mo(CO)4* + CO*", "values": "as above"}, {"step": "Mo(CO)4* → Mo(CO)3* + CO*", "values": "as above"}, {"step": "Mo(CO)3* → Mo(CO)2* + CO*", "values": "as above"}, {"step": "Mo(CO)2* → Mo(CO)* + CO*", "values": "as above"}, {"step": "Mo(CO)* → Mo* + CO*", "values": "as above"}, {"step": "CO* → CO(g)", "times": "6", "values": "as above"}, {"step": "Mo* → Mo(s)", "values": "as above"}]}, "by_thermodynamics": {"about": "Each reactant's most favourable overall reaction by itself or with the film, whatever its rate, among the calculated solids and this network's gases, by rev-vdW-DF2's free energy at 300 °C.", "Mo(CO)6": {"reaction": "14 Mo(s) + Mo(CO)6(g) → 6 Mo2C(s) + 3 MoO2(s)", "electronic energy, and free energy at 200, 300 and 400 °C with each gas at 1 bar, in eV": {"rev-vdW-DF2": [-12.88, -11.18, -10.78, -10.4], "r²SCAN+rVV10": [-13.41, -11.72, -11.31, -10.93], "optB88-vdW": [-13.02, -11.33, -10.93, -10.54], "RPBE": [-7.84, -6.15, -5.75, -5.36]}, "agreement": "The functionals agree on the sign at 300 °C, where they differ by up to 5.56 eV, or 57% of its mean size."}, "O2": {"reaction": "Mo(s) + O2(g) → MoO2(s)", "electronic energy, and free energy at 200, 300 and 400 °C with each gas at 1 bar, in eV": {"rev-vdW-DF2": [-6.27, -5.32, -5.13, -4.94], "r²SCAN+rVV10": [-6.48, -5.53, -5.34, -5.15], "optB88-vdW": [-6.56, -5.61, -5.42, -5.23], "RPBE": [-5.19, -4.23, -4.04, -3.86]}, "agreement": "The functionals agree on the sign at 300 °C, where they differ by up to 1.38 eV, or 28% of its mean size."}}, "decomposition_in_the_gas": {"method": "Single points in Gaussian bases in our DFT code, on PBE0-D3(BJ) structures, for the single steps that a search with the learned potential OrbMol-v2 found likeliest. Saddles have transition-state theory's rates, and bonds that break without one a ceiling, from rejoining at every collision. The rates are for 10 Pa of the vapour in 100 Pa of N2, and are forward ones alone, so less is lost where the products rejoin. Surfaces, chains and routes of several steps aren't counted, and can be far faster. Against 5 measured rates of silanes' and aluminium alkyls' eliminations at high pressure, the rates were off by a mean factor of 18.1 in ωB97M-V, 19.8 in PBE0-D3(BJ) and 86.0 in r²SCAN-D4. As free-energy barriers, in ωB97M-V, 8 differences between them of over 0.2 eV (0.68 on average) were 29% off, and 100% had the right sign. So ωB97M-V missed our pass mark (tenfold, with differences under 50% off and 85% right in sign). No transition metal's rate was checked, nor the slowing at low pressure. These rates aren't in the simulation.", "Mo(CO)6": {"fastest_at_400_°C": "Mo(CO)6 → Mo(CO)5 + CO", "log10 of a ceiling on the calculated channels' forward rate per second at 200, 300 and 400 °C": {"ωB97M-V": [1.6, 4.4, 5.6], "PBE0-D3(BJ)": [0.0, 3.2, 5.1], "r²SCAN-D4": [0.0, 3.2, 5.1], "ωB97M(2)": [0.3, 3.5, 5.2], "CCSD(T)": [1.2, 4.1, 5.5]}}, "O2": {"fastest_at_400_°C": "O2 → 2 O", "log10 of a ceiling on the calculated channels' forward rate per second at 200, 300 and 400 °C": {"ωB97M-V": [-48.3, -38.7, -32.0], "PBE0-D3(BJ)": [-49.1, -39.4, -32.5], "r²SCAN-D4": [-51.4, -41.2, -34.1], "ωB97M(2)": [-47.9, -38.4, -31.7], "CCSD(T)": [-45.8, -36.6, -30.2]}}}}, "simulated_growth": {"about": "Simulated every 25 °C. Growth is the metal's atoms a nm² in the last cycle, and counts from 0.15. It's unlimited, as in chemical vapour deposition, if it's over 30 or if a dose of the precursor by itself still deposits over a quarter as much after 200 to 1,900 s of it, on the shared steps, which lack any traps or routes that this cycle's add. That deposit may then still be changing, by tenfold or more. What one reactant deposits otherwise is named at about that share, and etching is a net loss of the metal. Such rates assume an endless supply of gas. Self-limited growth needn't be saturated, since the cycle may clear the residues that stop a reactant by itself. A window is where growth is self-limited, the metal's share of the deposit is within 9 at.% of the film's, the precursor doesn't go on depositing with its residues, and no foreign solid is named. One is named only if it's favoured at the end of every dose (in unlimited growth, of the precursor's), among the elements and the incomplete set of compounds, nearly all binary, that were calculated. The face also has to hold over one atom a nm² of each of its foreign elements, even if only in whole ligands, so a solid may be favoured within a window too. Of several, the one that gains most for each of its atoms is named, though another may be more stable. Wherever growth passed those tests as self-limited, up to five cycles were also run with the precursor's dose 100 times as long, and likewise with that of any co-reactant with Al or Zn. The precursor's part of a deposit is its metal, and that co-reactant's is all the rest. Unless that part was then under 4.5 atoms a nm², or under 7.5 times the usual growth, whole runs followed with the dose 10 and 100 times as long, and one that swings gives its mean. A rise from one length to the next is steep if each usual dose's length adds over 0.15 atoms a nm², and over a quarter of the usual growth. Growth doesn't count as self-limited where that part passes 45 atoms a nm² (80 for the precursor on a metal, with a co-reactant of Si or B, or with one of Al or Zn where the precursor alone deposits under 0.15) with or after a steep rise, even if it then levels off. Where the hundredfold dose gave under 45, but over 13.5 and over 22.5 times the usual growth, a dose 1,000 times as long was run too, which counts only if its own rise is steep. All those runs start from the clean face, which a longer dose can poison sooner, so a rise can be missed. The amounts are given up to 400 °C, and not for the further runs. All four functionals put every checked deposition from a halide, a carbonyl or RuO4 too far uphill, by about half of its enthalpy's mean size, so a lack of growth, or etching, may be false even where they agree.", "doubt": "With O2 or O3 alone, all 12 checked published processes of Co, Cu, Ni and W gave oxides, which can't grow in these cycles, so the growth of metallic Mo is probably false. The precursor's carbon has no sink in the model's main runs, so any that stays shuts the face, and limits the growth by assumption. A lack of deposition by the precursor alone, or a window's upper end, is therefore no sign that it's stable. In the other limit, if its carbon can also become graphite with no barrier, which may be too easy, the precursor alone first goes on depositing at 125 °C in rev-vdW-DF2. Only bare C atoms and chains become graphite, so any other fragments can jam the face, and delay that by over 100 K. Near or below the simulated amounts of O*, DFT's layers rebuild the face or react, so their saturation is unsure, and a real face may go on reacting.", "rev-vdW-DF2": {"°C": [100, 150, 200, 250, 300, 350, 400], "Mo in a cycle": [2.3, 4.3, 70, 1200, 13000, 78000, 120000], "Mo from the precursor alone, with no sink for its carbon": [0.036, 1.8, 47, 840, 240, 1100, 2200], "the same if its residues can form solids": [0.04, 1.9, 55, 1000, 10000, 270, 140], "Mo from the precursor alone, if its residues can form solids, and its carbon graphite, with no barrier": [0.04, 1.9, 55, 1000, 10000, 270, 140], "atoms a nm² in a cycle with longer doses of Mo(CO)6": {"125 °C": {"times as long": [1, 10, 100], "Mo": [2.6, 4.4, 23]}}, "C left in broken ligands by its first dose": [0, 0.16, 3.0, 4.6, 4.6, 4.5, 7.1]}, "r²SCAN+rVV10": {"°C": [100, 150, 200, 250, 300, 350, 400], "Mo in a cycle": [2.3, 2.4, 7.5, 120, 1600, 13000, 62000], "Mo from the precursor alone, with no sink for its carbon": [0, 0.18, 5.0, 79, 850, 210, 1100], "the same if its residues can form solids": [0, 0.18, 5.0, 94, 1300, 9800, 1600], "Mo from the precursor alone, if its residues can form solids, and its carbon graphite, with no barrier": [0, 0.18, 5.0, 94, 1300, 9800, 1600], "C left in broken ligands by its first dose": [0, 0.096, 0.3, 2.7, 4.6, 4.5, 4.4]}, "optB88-vdW": {"°C": [100, 150, 200, 250, 300, 350, 400], "Mo in a cycle": [2.3, 9.3, 220, 3600, 36000, 130000, 74000], "Mo from the precursor alone, with no sink for its carbon": [0.1, 6.4, 170, 2700, 240, 1300, 2600], "Mo from the precursor alone, if its residues can form solids, and its carbon graphite, with no barrier": [0.1, 6.8, 180, 3000, 100, 32, 11], "C left in broken ligands by its first dose": [0, 0.42, 4.6, 4.6, 4.5, 7.0, 7.1]}, "RPBE": {"°C": [100, 150, 200, 250, 300, 350, 400], "Mo in a cycle": [110, 2600, 38000, 140000, 140000, 110000, 41000], "Mo from the precursor alone, with no sink for its carbon": [84, 1900, 130, 87, 83, 51, 91], "Mo from the precursor alone, if its residues can form solids, and its carbon graphite, with no barrier": [88, 1900, 140, 45, 22, 12, 7.6], "C left in broken ligands by its first dose": [0.14, 2.7, 2.3, 3.9, 3.9, 3.6, 3.5]}, "rev-vdW-DF2, if every adsorbate crowds every other": {"50 to 75 °C": "no growth of Mo, with solid MoO2 favoured", "100 °C": "no growth of Mo, with solid C favoured", "125 to 250 °C": "no growth of Mo, with solid MoO2 favoured", "275 to 300 °C": "no growth of Mo, with solid MoO2 favoured; the precursor by itself deposits more if its residues can form Mo2C", "325 to 650 °C": "no growth of Mo, with solid MoO2 favoured"}}, "one_simulated_cycle": {"about": "Cycle 3 of rev-vdW-DF2's simulation at 100 °C, on each nm². Only the largest amounts are given.", "doses": [{"dose": "Mo(CO)6", "gases_given_off_less_taken_up": {"CO2(g)": 8.5, "CO(g)": 2.6, "Mo(CO)6(g)": -2.3}, "left_after_its_purge": {"O*": 14, "Mo(CO)4*": 2.2}}, {"dose": "O2", "gases_given_off_less_taken_up": {"O2(g)": -5.5, "CO2(g)": 2.5}, "left_after_its_purge": {"O*": 16, "CO2*": 6.4}}]}, "simulated_window_up_to_400_°C": {"rev-vdW-DF2": "none", "r²SCAN+rVV10": "none", "optB88-vdW": "none", "RPBE": "none", "agreement": "No functional has one.", "rev-vdW-DF2, if every adsorbate crowds every other": "none", "self-limited growth, without the window's other conditions": {"rev-vdW-DF2": "50 to 125 °C", "r²SCAN+rVV10": "50 to 150 °C", "optB88-vdW": "50 to 100 °C", "RPBE": "none"}}}